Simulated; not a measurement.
{"fragment": "Hf(HN(CH3)2)(N(CH3)2)Cp(NH)", "formula": "HfC9H19N3", "abbreviations": {"Cp": "cyclopentadienyl, C5H5"}, "face": "HfN(100)", "about": "Part of a network of reactions for the thermal atomic layer deposition of HfN on itself. The slab was cut from the crystal at rev-vdW-DF2's lattice (a = 4.529 Å), and is 6.9 Å thick, with its lowest 50% of atoms held and Hf and N outermost. In rev-vdW-DF2 it had the lowest surface energy of 6 endings with the film's own formula, of 6 low-index faces that aren't polar, each in its smallest cell. In rev-vdW-DF2's tests of this slab with Cl, CO and an adatom, a finer k-mesh than the energies' moved an energy of adsorption by up to 0.02 eV (1.1%), a wider cell (where the site was the same) by 0.01 eV (0.6%), and more held layers by 0.07 eV (3.0%), where the percentages are of those energies' mean size. Its low work function can bring the program's warning of density in the vacuum, but 7.5 Å more vacuum moved the energies of NH₃, NH₂ and Br by at most 0.001 eV (0.1% of their binding). Vibrations are taken on a rigid slab, so by the reduced mass the stretch of a bond to one of its N, other than H's, can be a quarter or more too low.", "method": "Plane-wave PAW DFT. rev-vdW-DF2 made the structures and vibrations, from starts that learned potentials proposed, and r²SCAN+rVV10, optB88-vdW and RPBE are single points on those structures. optB88-vdW is close kin to rev-vdW-DF2, so their agreement shows little, and RPBE has no dispersion, so it binds large fragments too weakly. A star marks what is adsorbed. Each fragment is alone in its cell on a clean face, where a film that grows is crowded and rough. Energies are electronic, with no zero-point energy unless they say so. The slab is Hf60N60, with its lowest 60 atoms held, in a cell of 1.54 nm² by 27.5 Å, with a dipole correction. Its k-mesh is 2×2 shifted for structures and 3×3 shifted for energies, which are extrapolated from a Gaussian smearing of 0.2 eV. Each energy had a search for lower electronic states. rev-vdW-DF2's also tested for a magnet, and the other methods have spin only where it found one. Free molecules and solids were relaxed in rev-vdW-DF2 too, in cells and meshes of their own, and each method has one cutoff for them and the slab. Atoms count as bonded within 1.22 times the sum of their covalent radii plus 0.1 Å, and hollows of different stacking aren't told apart. Wavenumbers are with the slab held still, so by the reduced mass the stretch of a bond to one of its atoms is too low, by up to about half where that atom is much the lighter.", "search": "The learned potential PET-MAD relaxed 112 starts, which were made by docking it at random sites. It then tried 96 changes to the lowest. Another learned potential relaxed 144 more starts. DFT relaxed 4 of the proposed structures. Its state came from none of those searches' starts, but from a second search or a saddle's descent.", "known_errors": ["Against 9 binding energies of H, O and small molecules on Ru, Rh and Ir, derived from measurements, the mean absolute error was 0.33 eV (29% of the mean size) in rev-vdW-DF2, 0.49 (43%) in r²SCAN+rVV10, 0.33 (29%) in optB88-vdW and 0.29 (25%) in RPBE. In rev-vdW-DF2, all of them were too strong. RPBE's error is mostly that of NH₃ and two alkanes, which it binds too weakly or not at all. In rev-vdW-DF2, 7 differences between them of over 0.2 eV (0.61 on average) were 25% off, and 100% had the right sign. So rev-vdW-DF2 missed our pass mark (0.2 eV and 25%, with differences under 50% off and 85% right in sign). Trends between faces are barely tested. No measured case had a halogen, a precursor or a large ligand, or was on Mo or a compound.", "In all 26 whole reactions that were checked against tabulated enthalpies (of metal halides, carbonyls and RuO₄), all four methods put the way from the gaseous precursor to the film too far uphill, by a mean 1.6 to 1.9 eV a molecule (47% to 57% of the mean size). Their spread doesn't show this error, and how it's shared among the steps is unknown.", "A random 75 early fragments were searched again, about three times as hard and from another seed. In rev-vdW-DF2 that found a state over 0.1 eV lower (3% of a mean formation energy) in 6 of them, by at most 0.8 eV. The larger ones among them had had about 50 to 65 starts on PET-MAD, where later ones have 112."], "first_starts_that_became_something_else_on_PET-MAD": {"Hf(N(CH3)2)Cp(NH)* + HN(CH3)2*": 14, "HfH(cyclo[CCHCHCHCH])(HN(CH3)2)(N(CH3)2)(NH)*": 2}, "formation_energy_eV": {"reaction": "Hf(solid) + 9 CH4(g) + 3 NH3(g) → Hf(HN(CH3)2)(N(CH3)2)Cp(NH)* + 13 H2(g)", "rev-vdW-DF2": 4.27, "r²SCAN+rVV10": 4.35, "optB88-vdW": 3.71, "RPBE": 8.84, "range": "5.13 eV, 97% of their mean size (0.64 eV without RPBE)", "signs": "agree"}, "in_rev-vdW-DF2": {"bonded": "Hf to 4 Hf and 1 N; N to 1 Hf (×2); C to 2 Hf (×3); C to 1 Hf (×2)", "bonds_to_the_slab_Å": {"Hf1–N(s)": [2.16], "Hf1–Hf(s)": [3.07, 3.16, 3.21, 3.27], "N16–Hf(s)": [2.37], "C21–Hf(s)": [2.5, 2.5], "C23–Hf(s)": [2.4, 2.61], "C25–Hf(s)": [2.47], "C27–Hf(s)": [2.42], "C29–Hf(s)": [2.38, 2.65], "N31–Hf(s)": [2.17]}, "own_bonds_Å": {"Hf1–N6": 2.5, "C2–N6": 1.48, "N6–C8": 1.48, "Hf1–N16": 2.25, "C12–N16": 1.46, "N16–C17": 1.47, "C21–C23": 1.5, "Hf1–C25": 2.31, "C23–C25": 1.52, "Hf1–C27": 2.39, "C25–C27": 1.57, "C21–C29": 1.5, "C27–C29": 1.52, "Hf1–N31": 1.98}, "bader_charge_e": -1.89, "bader_charges_e": {"Hf1": 2.12, "C2": 0.31, "N6": -1.01, "C8": 0.31, "C12": 0.31, "N16": -1.21, "C17": 0.29, "C21": -0.36, "C23": -0.34, "C25": -0.52, "C27": -0.52, "C29": -0.33, "N31": -1.45}, "work_function_eV": {"clean": 2.87, "with_it": 2.13}, "d_band_centre_of_the_bonded_atoms_when_clean_eV": 1.44, "largest_move_of_a_slab_atom_Å": 0.3, "wavenumbers_cm-1": "50 59 76 85 94 104 140 162 164 174 181 189 196 222 233 243 247 263 273 293 302 304 335 344 377 381 391 423 426 435 475 516 585 639 678 704 715 742 764 804 867 875 890 899 903 922 962 994 1014 1022 1028 1050 1064 1100 1103 1108 1119 1173 1183 1200 1202 1228 1232 1248 1369 1386 1393 1399 1405 1415 1419 1436 1443 1450 1454 1456 1462 2761 2791 2817 2825 2843 2893 2914 2916 2918 2926 2945 2993 2994 2998 3018 3038 3062 3338 3399", "poses_and_their_eV_above_it_on_the_structures_mesh": [["Hf to 4 Hf and 1 N; N to 1 Hf (×2); C to 2 Hf (×3); C to 1 Hf (×2)", 0.0], ["Hf to 4 Hf and 1 N; N to 1 Hf (×2); C to 1 Hf (×2)", 0.48]], "structure_Å": "Hf1 0.00 0.00 2.18; C2 0.52 -1.29 5.26; H3 0.76 -1.20 6.33; H4 1.38 -1.69 4.72; H5 -0.33 -1.98 5.15; N6 0.15 0.02 4.67; H7 0.99 0.62 4.72; C8 -0.90 0.66 5.48; H9 -1.10 1.68 5.11; H10 -0.62 0.71 6.55; H11 -1.83 0.07 5.39; C12 0.21 3.17 2.87; H13 0.23 3.18 3.98; H14 0.66 4.14 2.55; H15 -0.84 3.15 2.53; N16 0.95 2.03 2.33; C17 2.30 2.05 2.90; H18 2.88 1.19 2.56; H19 2.28 2.04 4.01; H20 2.84 2.99 2.62; C21 -4.38 -1.05 2.01; H22 -5.25 -1.29 2.65; C23 -3.21 -1.99 2.05; H24 -3.33 -2.92 2.63; C25 -1.96 -1.20 2.41; H26 -1.58 -1.55 3.39; C27 -2.36 0.31 2.37; H28 -2.17 0.87 3.31; C29 -3.84 0.34 2.05; H30 -4.42 1.10 2.61; N31 1.58 -1.19 2.18; H32 2.01 -2.02 2.60; Hf(s) -2.24 1.18 0.11; Hf(s) 1.04 2.00 -0.04; Hf(s) -1.44 -2.00 0.13; Hf(s) 1.85 -1.19 0.03; N(s) -0.16 0.00 0.02; Hf(s) -4.40 -2.62 0.07; Hf(s) -5.15 0.32 0.06"}, "doubts": ["Some of these results are doubtful; see the notes after them."], "notes_on_the_results": {"doubts": ["In DFT 2 of its 4 starts didn't stay whole, and the lowest of those became Hf(N(CH3)2)Cp(NH)* + HN(CH3)2*, so this minimum may be a high and short-lived one, whose energy is no guide to how strongly the face binds it."]}, "run_times": ["a search for a fragment's poses with the learned potential PET-MAD (152 atoms): 2,026 s on 16 vCPUs (Intel Xeon).", "relaxations with a learned potential, and not DFT (152 atoms): 59 s on one shared H100.", "rev-vdW-DF2 relaxation of a slab, 5 runs (120 to 152 atoms): 125 to 2,616 s each on 16 vCPUs (AMD EPYC, AMD EPYC 9755, Intel Xeon).", "a run of the DFT code that needed more memory, 2 runs (120 to 152 atoms): 345 to 557 s each on 16 vCPUs (AMD EPYC, AMD EPYC 9755).", "rev-vdW-DF2 single point on a slab, with a search for lower electronic states, 2 runs (120 to 152 atoms): 1,102 to 1,383 s each on 32 vCPUs (AMD EPYC 9755, Intel Xeon).", "r²SCAN+rVV10 single point on a slab, with a search for lower electronic states, 2 runs (120 to 152 atoms): 760 to 994 s each on 16 vCPUs (Intel Xeon, Intel Xeon 6975P-C).", "optB88-vdW single point on a slab, with a search for lower electronic states, 2 runs (120 to 152 atoms): 323 to 571 s each on 16 vCPUs (AMD EPYC 9755, Intel Xeon).", "RPBE single point on a slab, with a search for lower electronic states, 2 runs (120 to 152 atoms): 226 to 389 s each on 16 vCPUs (AMD EPYC 9755, Intel Xeon).", "rev-vdW-DF2 single point on a slab, with a search for lower electronic states (120 atoms): 122 s on 16 vCPUs (AMD EPYC).", "rev-vdW-DF2 force constants of an adsorbate by finite differences in the DFT code, 6 runs (152 atoms): 1,961 to 4,108 s each on 16 vCPUs (AMD EPYC 9755, Intel Xeon 6975P-C)."]}